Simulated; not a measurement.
{"formula": "VSb3(PO4)6", "space_group": "P1", "property": "surface energy and band edges", "of": {"face": "(0 1 0)", "terminations": ["half a plane of O, with O at 0.20 Å beneath it as cut", "O, with half a plane of O at 0.17 Å and O at 0.92 Å beneath it as cut"]}, "method": {"name": "r²SCAN+U (U = 1 eV on V) on a slab", "program": "dft"}, "notes": ["The cut isn't flat, but goes round some atoms.", "The cut breaks 4.1 Sb–O (1.96 Å) and 1.4 V–O (1.97 Å) bonds per nm², for the two new faces together.", "The slab's two sides differ, so its energy and stress are their means, and any pair of numbers is in the order of the terminations.", "With a U, the d or f electrons at a face may have several states, and no other was sought.", "The slab is bare and stoichiometric. A learned potential (PET-OMat) chose its cut.", "The values leave out spin–orbit coupling.", "The remaining notes are on the crystal's structure and ground state.", "In our tests on oxides, the gap in r²SCAN with a U missed measured ones by 0.5 eV on average, and was about as often too wide as too narrow.", "r²SCAN+U can choose the wrong magnetic order, or give one to a crystal that really has none.", "With a U, an order of the d orbitals can distort a crystal far more than it really does."], "caution": "Some of these results are doubtful; see the notes after them.", "values": {"mean_surface_energy_J_per_m2": null, "ionisation_energy_eV": null, "electron_affinity_eV": null}, "structure": {"cell": {"a": 8.294, "b": 8.297, "c": 8.869, "alpha": 117.85, "beta": 90.01, "gamma": 119.97}, "sites": [["V", "1a", 0, 0, 0], ["Sb", "1a", 0.207, 0.4169, 0.6265], ["Sb", "1a", 0.5064, 0.0146, 0.5234], ["Sb", "1a", 0.7136, 0.4292, 0.1452], ["P", "1a", 0.1026, 0.5003, 0.3243], ["P", "1a", 0.3151, 0.2146, 0.8228], ["P", "1a", 0.3944, 0.2181, 0.3231], ["P", "1a", 0.6065, 0.9228, 0.8233], ["P", "1a", 0.8215, 0.9262, 0.3225], ["P", "1a", 0.8972, 0.5049, 0.8224], ["O", "1a", 0.0174, 0.0939, 0.4777], ["O", "1a", 0.033, 0.4225, 0.7749], ["O", "1a", 0.0559, 0.3007, 0.1537], ["O", "1a", 0.0747, 0.4617, 0.4807], ["O", "1a", 0.1182, 0.1014, 0.8429], ["O", "1a", 0.2429, 0.0915, 0.15], ["O", "1a", 0.3156, 0.6946, 0.3733], ["O", "1a", 0.3365, 0.0354, 0.6746], ["O", "1a", 0.3484, 0.3841, 0.7747], ["O", "1a", 0.3763, 0.0557, 0.3737], ["O", "1a", 0.3811, 0.4014, 0.4774], ["O", "1a", 0.3889, 0.7389, 0.7761], ["O", "1a", 0.4806, 0.3534, 0.9989], ["O", "1a", 0.6022, 0.342, 0.3103], ["O", "1a", 0.6365, 0.9748, 0.6745], ["O", "1a", 0.6433, 0.1258, 0.9992], ["O", "1a", 0.6765, 0.9942, 0.3726], ["O", "1a", 0.6967, 0.3352, 0.6737], ["O", "1a", 0.7372, 0.7055, 0.3097], ["O", "1a", 0.7399, 0.859, 0.8425], ["O", "1a", 0.8481, 0.9055, 0.1501], ["O", "1a", 0.8699, 0.5141, 0.9981], ["O", "1a", 0.9664, 0.5717, 0.3103], ["O", "1a", 0.9825, 0.7221, 0.8435]], "relaxed_in": "r²SCAN+U (U = 1 eV on V)", "starting_structure": "a calculated one from the Alexandria database", "slab": {"atoms": 102, "thickness_A": 18.1, "surface_cell": {"a": 8.3, "b": 8.87, "gamma": 90.1}}}, "ground_state": {"method": "r²SCAN+U", "program": "dft", "energy_above_hull_meV_per_atom": 0, "magnetic_order": "ferromagnetic", "kind_of_order_is_decided_in_this_method": false}, "notes_on_the_results": {"notes": ["Those differ slightly, which adds to the error of any difference between the runs, and can by itself fail a check.", "As cut, the slab has an electric field inside, from a polar cut or from charge that passes between its sides, and it wasn't relaxed. Another termination of this face needn't have one. Such a field tilts a slab's levels, and makes its energy depend on its thickness. Its electrons may also have filled other orbitals than the crystal's, which can itself give a field. So its figures are unreliable, and none is given as a value.", "The remaining notes are on the crystal's structure and ground state.", "The crystal's structure is within 0.1 Å of space group R3.", "The crystal's relaxation began in space group R3 with 34 atoms in the primitive cell, and didn't keep that symmetry.", "The magnetic order is undecided, since the lowest states are too close to rank with confidence. The spins lie 8.3 Å or more apart and hardly couple, so they would be paramagnetic at all but the lowest temperatures."], "on_the_method": {"known_error": "None applies, since it gives no value."}}, "run_times": {"this_property": ["The learned potential PET-OMat, first guess at the structure, which DFT may not use (34 atoms): 19 s on 4 vCPUs (AMD EPYC).", "The learned potential PET-OMat, screening and relaxations of candidate slabs, 6 runs: from 9 s (at most 96 atoms) to 14 min (at most 200 atoms, 12 faces) on 16 vCPUs, summing to 27 min.", "r²SCAN+U single point, 15 runs (spin-polarised): from 18 s (34 atoms, 36 k-points) to 23 min (102 atoms, 49 k-points, cell with vacuum) on 16 vCPUs, summing to 1.8 h.", "r²SCAN+U single point (170 atoms, 35 k-points, spin-polarised, cell with vacuum): 57 min on 32 vCPUs (Intel Xeon).", "r²SCAN+U single point, with its SCF unconverged (102 atoms, 9 k-points, spin-polarised, cell with vacuum): 51 min on 16 vCPUs (Intel Xeon).", "r²SCAN+U single point, with its SCF unconverged (170 atoms, 6 k-points, spin-polarised, cell with vacuum): 57 min on 32 vCPUs (Intel Xeon).", "r²SCAN+U single point, unfinished (102 atoms, 9 k-points, spin-polarised, cell with vacuum): 6.3 h on 32 vCPUs (Intel Xeon).", "r²SCAN+U relaxation in a fixed cell, 5 runs (spin-polarised): from 1.9 min (34 atoms, 36 k-points, 6 steps) to 7.8 min (68 atoms, 25 k-points, cell with vacuum, 2 steps) on 16 vCPUs, summing to 21 min.", "r²SCAN+U single point, out of memory (170 atoms, 6 k-points, spin-polarised, cell with vacuum): 14 s on 32 vCPUs (Intel Xeon).", "r²SCAN+U single point (170 atoms, 6 k-points, spin-polarised, cell with vacuum): 81 min on 32 vCPUs (Intel Xeon).", "r²SCAN+U single point with band energies (34 atoms, 3×3×3 k-mesh, bands at 1 k-point, spin-polarised): 31 s on 16 vCPUs (Intel Xeon).", "HSE06 single point with band energies (34 atoms, 3×3×3 k-mesh, bands at 3 k-points, spin-polarised): 3.1 min on 32 vCPUs (Intel Xeon).", "Together these used 361 vCPU-hours.", "These runs were for 5 cuts of its faces together."]}}